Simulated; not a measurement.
{"formula": "Tl4V2O7", "space_group": "P-3m1", "property": "relaxed structure and formation energy", "method": {"name": "r²SCAN", "program": "our DFT code", "known_error": "On oxides and halides in our tests, it missed measured formation enthalpies by 0.07 eV per atom and volumes by 1% on average. Its competing phases and elements may have used one too. Put on one zero, their energies agreed within 0.13 meV per atom in nine of ten, but about one magnetic run in fifty ended in another state."}, "notes": ["A learned potential took the relaxation's first steps, and DFT finished it. No distortion of lower symmetry was looked for, except any that an order of spins or orbitals brings, so the crystal may be unstable against one.", "The values with spin–orbit coupling rest on a further run, with no atom moved. All the others leave it out. In our tests on six compounds, our DFT code and VASP differed by 0.01 eV per atom on average in the coupling's effect on the formation energy.", "The hull is built from a list of measured and predicted phases of these elements, in the same method. Most of those were relaxed by a learned potential and then loosely by DFT, which in a few left the potential's cell as it was.", "In our tests the cohesive energies of 22 transition metals missed by 0.4 eV per atom on average, and a compound carries its elements' errors in proportion.", "Without spin–orbit coupling, which lowers free atoms of Tl, Pb, Bi and Po, the cohesive energy is too high.", "A label such as Tl1 counts that element's sites, in the structure's order.", "The formation energy is relative to hcp Tl, bcc V and O₂ molecules.", "Our list of phases has no other structure of this formula, so none was compared.", "In our tests on thirteen oxides of pentavalent V, the gap in r²SCAN was from 13% narrower than the measured one to 30% wider, and more often wider.", "With spin–orbit coupling a gap in r²SCAN is usually too narrow, so it needn't be nearer the real one than the gap without."], "structure": {"cell": {"a": 5.955, "c": 7.734}, "sites": [["Tl", "2d", "1/3", "2/3", 0.0873], ["Tl", "2d", "1/3", "2/3", 0.5778], ["V", "2c", 0, 0, 0.2327], ["O", "1a", 0, 0, 0], ["O", "6i", 0.1556, 0.8444, 0.3014]], "relaxed_in": "r²SCAN", "before_relaxation": {"source": "a measured one from the Crystallography Open Database", "space_group": "P-3m1", "cell": {"a": 5.939, "c": 7.732}, "sites": [["Tl", "2d", "1/3", "2/3", 0.0837], ["Tl", "2d", "1/3", "2/3", 0.5826], ["V", "2c", 0, 0, 0.2323], ["O", "1a", 0, 0, 0], ["O", "6i", 0.1568, 0.8432, 0.2991]]}}, "values": {"formation_energy_eV_per_atom": -1.869, "energy_above_hull_meV_per_atom": 0, "cohesive_energy_eV_per_atom": 4.76, "band_gap_eV": 2.66, "gap_is_direct": false, "least_direct_gap_eV": 2.71, "density_g_per_cm3": 7.21, "volume_Å3_per_atom": 18.27, "magnetic_order": "none", "formation_energy_with_spin_orbit_eV_per_atom": -1.818, "band_gap_with_spin_orbit_eV": 2.48, "least_direct_gap_with_spin_orbit_eV": 2.5, "dimensions_of_bonding": 3, "is_polar": false, "nearest_neighbours_Å": {"V–O": 1.69, "Tl–O": 2.47}, "neighbours": {"Tl1": "3 O at 2.47 Å [TlO₃ trigonal pyramid]", "Tl2": "9 O (3 at 2.82 and 6 at 3.12 Å)", "V": "4 O (3 at 1.69 and 1 at 1.80 Å) [VO₄ tetrahedron]", "O1": "2 V at 1.80 Å (180° apart)", "O2": "1 V at 1.69 Å and 4 Tl (1 at 2.47, 1 at 2.82 and 2 at 3.12 Å)"}, "shortest_distances_of_other_pairs_Å": {"V–V": 3.6, "Tl–V": 3.62, "Tl–Tl": 3.64}, "lowest_mixture_of_other_formulas": [{"formula": "Tl5V3O10", "space_group": "P4_12_12", "share_of_atoms": 0.692, "formation_energy_eV_per_atom": -1.928, "structure_is_from": "the Materials Project"}, {"formula": "Tl3VO4", "space_group": "P6_3", "share_of_atoms": 0.308, "formation_energy_eV_per_atom": -1.685, "structure_is_from": "our own calculations"}], "energy_above_that_mixture_meV_per_atom": -16}, "measured": ["Measured at 293 K: a = 5.939 Å and c = 7.732 Å (Jouanneaux et al., Powder Diffraction 7, 206, 1992; COD 1546430). The relaxed volume is 0.6% larger. In the measured cell, the relaxed fractional coordinates put every atom within 0.04 Å of its measured place.", "Measured on Tl4V2O7 (phase not stated): density 8.21 g/cm³ (292 K).", "Measured: volume 18.17 Å³/atom (293 K, diffraction)."], "notes_on_the_results": {"notes": ["Through its 3 O, Tl1 shares a face with 1 Tl, edges with 3 Tl, and corners with 3 V. Through its 9 O, Tl2 shares faces with 4 Tl, edges with 3 Tl and 3 V, and corners with 6 Tl and 3 V. Through its 4 O, V shares edges with 3 Tl, and corners with 6 Tl and 1 V (V–O–V 180°).", "The relaxed crystal is itself among the listed phases, one from the Materials Project, and the Materials Project or the COD lists a sample in its space group.", "No moments survive from a start with parallel spins.", "The band gap is indirect, from Γ to A. The least direct gap lies at Γ."]}, "run_times": {"relaxation_and_ground_state": ["Our DFT code, r²SCAN single point, 2 runs (13 atoms, 36 k-points): 4 s and 5 s (spin-polarised) on 4 vCPUs.", "Our DFT code, r²SCAN relaxation, 2 runs (13 atoms): 8 s (240 k-points, 2 steps) and 9 s (36 k-points, 7 steps) on 4 vCPUs (AMD EPYC).", "Our DFT code, r²SCAN single point with band energies, 2 runs (13 atoms, 36 k-points): 5 s (bands at 8 k-points) and 6 s (bands at 39 k-points) on 4 vCPUs.", "Our DFT code, r²SCAN+SOC single point with band energies, 2 runs (13 atoms, 36 k-points): 10 s (bands at 9 k-points) and 20 s (with a search for the band edges over many further k-points) on 4 vCPUs (Intel Xeon 6975P-C).", "Together these used 4.5 vCPU-minutes."]}}